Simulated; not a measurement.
{"formula": "GeSi2O6", "space_group": "C2/c", "property": "thermal expansion", "method": {"name": "the quasi-harmonic approximation to first order (Grüneisen's relation), by finite displacements in r²SCAN", "program": "The DFT code for the forces and stresses, with our own scripts for the phonons and their sums", "known_error": "In our test of r²SCAN on 31 insulators without moments, mostly simple and all bonded in three dimensions, which left out unsettled results, the mean coefficient near 300 K was typically 9% from the measured one, and nine in ten were within 20%."}, "notes": ["Wavevectors q are in the reciprocal axes of the conventional cell.", "The remaining notes are on the crystal's structure and ground state.", "The gap in r²SCAN is typically 20 to 30% too narrow, by our tests."], "caution": "Some of these results are doubtful; see the notes after them.", "values": {"mean_linear_expansion_at_300_K_1e-6_per_K": null}, "structure": {"cell": {"a": 10.458, "b": 10.718, "c": 5.202, "beta": 120.38}, "sites": [["Ge", "4e", 0, 0.2088, 0.25], ["Si", "8f", 0.2117, 0.4201, 0.2928], ["O", "8f", 0.1145, 0.1161, 0.5543], ["O", "8f", 0.1092, 0.297, 0.1539], ["O", "8f", 0.1745, 0.4807, 0.5319]], "relaxed_in": "r²SCAN", "starting_structure": "a calculated one from the Alexandria database"}, "ground_state": {"method": "r²SCAN", "program": "dft", "energy_above_hull_meV_per_atom": 42, "magnetic_order": "none"}, "notes_on_the_results": {"notes": ["The expansion isn't settled, since its modes vary too much over the zone: a set of wavevectors and a finer one give mean linear coefficients of 12.2 and 15.5 × 10⁻⁶/K, and differ by up to 7.3 in one direction. The numbers that follow may be far off, and aren't counted as results. The phonons are frozen waves at 2 special wavevectors, in supercells of up to 36 atoms, with the crystal pulled and pushed by up to 0.8%. As a check, another set that samples the zone more coarsely (2 special wavevectors, in supercells of up to 36 atoms) gives a mean coefficient of 12.2 × 10⁻⁶/K and a mean Grüneisen parameter of 0.43, both at 300 K. In one direction the two sets' coefficients differ by up to 7.3 × 10⁻⁶/K. Both sets were chosen from the lattice alone, since none of the learned potentials could guide the choice.", "At 300 K the mean linear coefficient is 15.5 × 10⁻⁶/K: 11.8 along a, 36.6 along b and −3.8 along c. The mean coefficient is 13.5 at 200 K, 16.6 at 400 K and 17.3 at 500 K. By 700 K its length in one direction has changed by over 1.7%, beyond which this first-order theory isn't trusted. At face value, and if the crystal stays solid, it gives 17.9 at 700 K, 18.3 at 1000 K, 18.4 at 1300 K and an average of 17.5 from 300 to 1000 K, which isn't counted as a result. The modes and the stiffness are kept as at 0 K, so above 300 K a real crystal's coefficient usually rises further than these do. At 100 K these wavevectors give 9.8, which may be far off, since they stand poorly for the lowest modes.", "At 300 K the coefficient is the mean Grüneisen parameter, 0.55, times the heat capacity, 1.84 J/(K cm³), over three times the bulk modulus, 21.7 GPa by Reuss's bound, all at the volume that zero-point motion gives at 0 K. The first two multiply to the thermal pressure coefficient, by which the pressure rises at fixed volume: 1.01 MPa/K. The full quasi-harmonic approximation, which lets the crystal soften as it swells, gives 18.2 × 10⁻⁶/K, which differs by over 15%, and so isn't counted as a result. In our test on alkali halides it was 30 to 60% above measurement in PBEsol, and 10 to 25% in r²SCAN, while the first-order value was within 10% in both. Here the full approximation takes each frequency as a straight line in the strain. In our test on seven cubic crystals, a fifth to a third of its rise over the first-order value came from that simplification.", "The lowest third of the modes, at 167 cm⁻¹ on average and with 65% of their kinetic energy on O, have a Grüneisen parameter of 0.80, and add 11.3 × 10⁻⁶/K to the mean coefficient. For the middle third (437 cm⁻¹, 71% on O) those are 0.33 and 3.5, and for the highest (950 cm⁻¹, 63% on O) 0.21 and 0.8. In the coarser set of wavevectors the parameters differ from these by up to 0.22, and the frequencies by up to 1%. Modes with a negative Grüneisen parameter cancel 5% of what the rest adds. In the coarser set that share is 11%.", "In so low a symmetry the expansion's principal directions needn't be the cell's axes. The three principal coefficients are −4.2, 14.2 and 36.6 × 10⁻⁶/K at 300 K. The lowest lies at 69° to a, 90° to b and 9° to c, and the highest at 90° to a, 0° to b and 90° to c. At that rate β changes by −0.19° for each 1000 K.", "Zero-point motion changes the static crystal's volume by +1.04%, and warming to 300 K by a further +0.96%, which makes 14.26 Å³ per atom. That takes the bulk modulus from the static crystal's 23.2 GPa to 19.9. The heat capacity at 300 K is 15.6 J/(K·mol of atoms) at constant volume, and 15.8 at constant pressure.", "The calculated modes' frequencies follow, in cm⁻¹ at the volume of 0 K, with each one's Grüneisen parameter under an even pressure in brackets. At q = (1/2, 1/2, 0), which stands for 50.0% of the zone: 54 (2.11), 55 (0.52), 59 (0.39), 66 (3.29), 74 (−0.08), 99 (2.48), 120 (1.32), 137 (0.78), 144 (1.46), 153 (0.72), 171 (−0.11), 190 (0.12), 207 (0.32), 229 (−0.09), 243 (0.58), 249 (0.27), 282 (0.40), 289 (0.00), 302 (0.61), 320 (−0.09), 328 (0.69), 331 (0.59), 349 (0.08), 357 (0.09), 386 (0.48), 409 (0.14), 417 (0.16), 419 (0.68), 432 (0.16), 448 (0.12), 485 (0.49), 494 (0.57), 583 (0.34), 590 (0.42), 638 (0.37), 649 (0.38), 668 (0.27), 681 (0.30), 698 (0.41), 715 (0.58), 781 (0.33), 787 (0.39), 970 (0.02), 975 (0.02), 984 (0.09), 986 (0.07), 1051 (−0.13), 1076 (0.03), 1087 (−0.03), 1091 (0.01), 1094 (0.03), 1105 (0.01), 1173 (−0.10), 1188 (0.01). At q = (1/2, 1/2, 1/2), which stands for 50.0% of the zone: 30 (−0.38), 55 (3.47), 63 (3.54), 87 (2.50), 119 (1.55), 121 (−0.33), 167 (0.08), 168 (−0.67), 177 (0.13), 187 (1.50), 200 (0.53), 214 (0.19), 217 (0.08), 259 (0.43), 272 (0.58), 275 (0.17), 287 (−0.01), 288 (0.00), 293 (0.16), 299 (−0.08), 305 (0.68), 322 (0.38), 345 (0.01), 356 (−0.04), 380 (−0.11), 387 (0.10), 407 (0.55), 415 (0.44), 428 (0.57), 433 (0.72), 513 (0.53), 532 (0.53), 547 (0.51), 569 (0.40), 607 (0.38), 664 (0.26), 672 (0.36), 688 (0.30), 726 (0.33), 741 (0.40), 742 (0.44), 753 (0.26), 974 (0.08), 978 (0.04), 988 (0.06), 996 (0.08), 996 (0.01), 1004 (0.05), 1069 (−0.03), 1107 (0.01), 1154 (−0.06), 1159 (−0.06), 1171 (−0.02), 1186 (−0.01).", "In DFT the crystal has no imaginary mode at the wavevectors that were calculated for these numbers, at the volume that it has at rest. But in the learned potentials PET-OMAD, PET-MAD and PET-OMat, which relax the structure in place of DFT, the crystal doesn't keep its structure in PET-OMAD and PET-OMat, and has an imaginary mode of 29i cm⁻¹ at rest or under a slight strain in PET-MAD. None of the distortions that DFT tried, which a separate search in learned potentials chose and which were frozen in with nothing relaxed, lowers its energy by as much as 0.3 meV per atom. If it has a very soft mode after all, so few wavevectors miss what that adds. Left out are defects, melting and other changes of phase, and any anharmonicity beyond the modes' shift with strain.", "A separate calculation of its harmonic spectrum, by frozen waves, found no imaginary mode at its own wavevectors.", "The remaining notes are on the crystal's structure and ground state.", "The crystal's relaxation moved far from the starting structure."]}, "run_times": {"this_property": ["The learned potential PET-OMAD, relaxation (18 atoms): 23 s on 16 vCPUs (Intel Xeon).", "The learned potential PET-MAD, relaxation, and quasi-harmonic phonons in supercells (18-atom unit cell): 3.7 min on 16 vCPUs (AMD EPYC).", "The learned potential PET-OMat, relaxation (18 atoms): 23 s on 16 vCPUs (Intel Xeon).", "The learned potential PET-MAD, search for soft phonons and shears in small supercells, with nothing relaxed (18-atom unit cell, 6 irreducible q-points): 42 s on 4 vCPUs (AMD EPYC).", "The learned potential PET-OMat, search for soft phonons and shears in small supercells, with nothing relaxed (18-atom unit cell, 6 irreducible q-points): 38 s on 4 vCPUs (AMD EPYC).", "r²SCAN single point, 3 runs (18 atoms, 168 k-points): 6 to 7 s each on 16 vCPUs (AMD EPYC), summing to 20 s.", "r²SCAN single point, 3 runs: from 20 s to 61 s (both of those: 18 atoms, 168 k-points) on 4 vCPUs, summing to 2.1 min.", "r²SCAN single point, 59 runs: from 7 s to 16 s (both of those: 18 atoms, 90 k-points) on 4 vCPUs, summing to 8.4 min.", "r²SCAN single point, 656 runs (36 atoms): from 7 s to 72 s (both of those: 24 k-points) on 16 vCPUs, summing to 2.8 h.", "Together these used 47 vCPU-hours."]}}